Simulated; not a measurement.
{"formula": "Sm3CuSiS7", "space_group": "P6_3", "property": "lattice thermal conductivity", "of": {"temperature_K": 300}, "method": {"name": "the phonons' Boltzmann equation with three-phonon, four-phonon and isotope scattering, and wave-like tunnelling between branches, on forces from r²SCAN", "program": "Our DFT code, phono3py 4.13 and FourPhonon 1.3, with our own scripts for the force constants", "known_error": "In our test of r²SCAN near 300 K on 44 crystals that are bonded in three dimensions, it lay typically 13% above single crystals' measured values and 50% above polycrystals', and one in ten was off by a factor of 2."}, "notes": ["The crystal is taken as perfectly ordered, and any mixing of its elements on one kind of site, as in a solid solution, would usually lower the conductivity, and greatly if their masses differ widely.", "The conductivity is a mean over directions, for the perfect lattice as it is at 0 K, whether or not that survives to this temperature.", "The force constants were fitted to the forces in 58 randomly displaced supercells, with Born charges found by perturbation theory in our DFT code with r²SCAN.", "The strongest bonds set the cubic forces' share, which says little of a loosely held atom.", "The carriers' medians are weighted by the heat that each mode carries, and that of the free path needn't be the product of the other two. These medians follow whichever modes still carry the heat, so more scattering can raise them.", "Branches are counted from the lowest at each wavevector.", "The phonons' mesh has 275 wavevectors, and a listed mode's share of the heat is that of all its equivalent wavevectors together. The modes nearest Γ also stand for the longer waves that the mesh misses, so their shares, and those of the lowest frequencies, depend on the mesh.", "Tunnelling between branches is in the conductivity, and is left out of the shares of the heat and of the medians.", "The 4f levels of Sm, which scatter phonons and hold heat in a real crystal, are left out.", "An element's sites are numbered in the order in which the structure lists them.", "Wavevectors q are in the reciprocal axes of the conventional cell.", "Our tests of these vibrations against measurement had no crystal with a partly filled 4f shell in the core.", "The remaining notes are on the crystal's structure and ground state.", "Sm is calculated as trivalent, with its 4f electrons held in the core, so their moment and levels are left out. Its PAW file is pslibrary's, regenerated with an added f projector that was set by agreement with VASP.", "Sm's empty 4f level may really lie below the conduction band, and narrow the gap.", "r²SCAN puts Cu's and Ag's filled d levels too high, so such a compound's gap is typically 0.6 to 1.1 eV too narrow, and can close."], "values": {"conductivity_W_per_m_K": 2.5, "conductivity_by_axis_W_per_m_K": {"a": 2.2, "b": 2.2, "c": 3.0}, "isotopically_pure_conductivity_W_per_m_K": 2.5, "conductivity_in_100_nm_grains_W_per_m_K": 1.6, "conductivity_by_axis_within_one_100_nm_grain_W_per_m_K": {"a": 1.4, "b": 1.4, "c": 2.1}, "frequency_below_which_heat_is_carried_in_100_nm_grains_cm-1": {"50%": 46, "90%": 123}, "percent_of_heat_by_the_lowest_three_branches_in_100_nm_grains": 69, "lattice_thermal_diffusivity_mm2_per_s": 1.4, "isochoric_heat_capacity_MJ_per_m3_K": 1.77, "heat_carriers": {"median_free_path_nm": 45, "median_speed_km_per_s": 2.5, "median_lifetime_ps": 17, "percent_of_heat_capacity_that_carries_half_the_heat": 0.44}, "frequency_below_which_heat_is_carried_cm-1": {"50%": 41, "90%": 101}, "percent_of_heat_by_frequency_cm-1": {"0 to 40": 47, "40 to 60": 30, "60 to 80": 10, "80 to 100": 3, "100 to 120": 3, "120 to 140": 2, "140 to 160": 1, "over 160": 4}, "percent_of_heat_by_branch": {"1": 25, "2": 30, "3": 24, "4": 4, "5": 2, "6": 2, "7 to 72": 13}, "modes_that_carry_the_most_heat": [{"branch": 3, "at": "q = (1/5, 0, 1/11)", "equivalent_wavevectors": 12, "frequency_cm-1": 45, "speed_km_per_s": 4.4, "lifetime_ps": 18, "percent_of_heat": 8.5}, {"branch": 3, "at": "q = (1/5, 0, 0)", "equivalent_wavevectors": 6, "frequency_cm-1": 38, "speed_km_per_s": 4.5, "lifetime_ps": 23, "percent_of_heat": 7.5}, {"branch": 2, "at": "q = (1/5, 0, 1/11)", "equivalent_wavevectors": 12, "frequency_cm-1": 26, "speed_km_per_s": 2.7, "lifetime_ps": 38, "percent_of_heat": 6.8}, {"branch": 2, "at": "q = (1/5, 0, 0)", "equivalent_wavevectors": 6, "frequency_cm-1": 22, "speed_km_per_s": 2.7, "lifetime_ps": 49, "percent_of_heat": 5.7}, {"branch": 1, "at": "q = (1/5, 0, 0)", "equivalent_wavevectors": 6, "frequency_cm-1": 21, "speed_km_per_s": 2.7, "lifetime_ps": 44, "percent_of_heat": 5.0}, {"branch": 1, "at": "q = (1/5, 0, 1/11)", "equivalent_wavevectors": 12, "frequency_cm-1": 25, "speed_km_per_s": 2.5, "lifetime_ps": 29, "percent_of_heat": 4.7}, {"branch": 3, "at": "q = (0, 0, 1/11)", "equivalent_wavevectors": 2, "frequency_cm-1": 25, "speed_km_per_s": 4.6, "lifetime_ps": 47, "percent_of_heat": 3.5}, {"branch": 2, "at": "q = (1/5, 0, 2/11)", "equivalent_wavevectors": 12, "frequency_cm-1": 36, "speed_km_per_s": 2.5, "lifetime_ps": 20, "percent_of_heat": 2.4}], "heat_capacity_weighted_anharmonic_linewidth_percent_of_frequency": 1.7, "cubic_forces_at_classical_thermal_displacements_percent_of_harmonic": 17, "four_phonon_percent_of_heat_carrying_phonons_scattering": 5, "tunnelling_percent_of_conductivity": 7}, "structure": {"cell": {"a": 10.063, "c": 5.738}, "sites": [["Sm", "6c", 0.1257, 0.357, 0], ["Cu", "2a", 0, 0, 0.47], ["Si", "2b", "1/3", "2/3", 0.5881], ["S", "2b", "1/3", "2/3", 0.2222], ["S", "6c", 0.0892, 0.253, 0.4813], ["S", "6c", 0.1106, 0.5866, 0.7327]], "relaxed_in": "r²SCAN", "starting_structure": "a calculated one from the Materials Project"}, "ground_state": {"method": "r²SCAN", "program": "our DFT code", "energy_above_hull_meV_per_atom": 0, "magnetic_order_without_4f_moments": "none"}, "notes_on_the_results": {"notes": ["The conductivity would be 6% higher without four-phonon scattering, and unchanged in the relaxation-time approximation.", "Our own correction for the longest sound waves, which phono3py's mesh samples poorly, gives 17% of the conductivity.", "The grains' walls are taken to scatter every phonon. The conductivity in grains includes 0.17 W/(m K) of tunnelling, which was calculated again with the walls' scattering added to the modes' widths. The values by axis within one grain include tunnelling.", "Tunnelling isn't calculated again for the mean values without four-phonon scattering and with one isotope of each element, but is held at 0.17 W/(m K).", "By the fitted force constants, the lowest optical mode at Γ is 52 cm⁻¹, moving the atoms mostly perpendicular to c, with 80% of its kinetic energy on Sm and 14% on S (11% on S2); and the lowest mode of the waves that double the cell, at M, is 45 cm⁻¹, moving the atoms mostly perpendicular to c, with 68% of its kinetic energy on Sm and 21% on S (13% on S2). A mode can be low because its atoms are heavy, so these shares needn't show which atom is held most loosely.", "A separate calculation of its harmonic spectrum, by frozen waves, found no imaginary mode at its own wavevectors."]}, "run_times": {"this_property": ["Drawing of randomly displaced supercells: 2 s on 4 vCPUs (AMD EPYC).", "Our DFT code, r²SCAN single point, 62 runs: from 11 s (72 atoms, 3 k-points) to 65 s (120 atoms, 9 k-points) on 16 vCPUs (AMD EPYC), summing to 30 min.", "Our DFT code, r²SCAN DFPT permittivity and Born charges with their ground state (24 atoms, 45 k-points, 288-point k-mesh for the field's response in a reduced basis): 9.2 min on 16 vCPUs (AMD EPYC).", "phono3py and FourPhonon, phonon Boltzmann transport with three-phonon scattering and randomly sampled four-phonon processes, after a fit of force constants to given forces (24 atoms, 275 three-phonon q-points): 3.9 min on 16 vCPUs (Intel Xeon).", "Together these used 11 vCPU-hours."]}}